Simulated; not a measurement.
{"formula": "AgTeS2O8", "space_group": "C2/m", "property": "relaxed structure and formation energy", "method": {"name": "r²SCAN+rVV10", "program": "dft", "known_error": "On layered crystals in our tests, it missed measured formation enthalpies by 0.08 eV per atom and volumes by 1.9% on average. Its competing phases and elements may have used any of our builds. Put on one zero, their energies agreed within 0.13 meV per atom in nine of ten, but about one magnetic run in fifty ended in another state."}, "notes": ["A learned potential took the relaxation's first steps, and DFT finished it. No distortion of lower symmetry was looked for, except any that an order of spins or orbitals brings, so the crystal may be unstable against one.", "The values with spin–orbit coupling rest on a further run, with no atom moved and the spins started along c. All the others leave it out.", "The hull is built from a list of measured and predicted phases of these elements, in the same method. Most of those were relaxed by a learned potential and then loosely by DFT, which in a few left the potential's cell as it was.", "In our tests the cohesive energies of 22 transition metals missed by 0.4 eV per atom on average, and a compound carries its elements' errors in proportion.", "A label such as O1 counts that element's sites, in the structure's order.", "Through its 6 O, Ag shares edges with 2 Te, and corners with 6 S. Through its 4 O, Te shares edges with 2 Ag, and corners with 4 S. Through its 4 O, S shares corners with 3 Ag and 2 Te.", "The formation energy is relative to fcc Ag, trigonal Te, orthorhombic S₈ and O₂ molecules.", "Our list of phases has no other structure of this formula, so none was compared.", "Its gap is called direct or indirect in the zone of the magnetic cell, which is twice as large as the crystal's primitive cell and folds its bands.", "With spin–orbit coupling a gap in r²SCAN+rVV10 is usually too narrow, so it needn't be nearer the real one than the gap without.", "r²SCAN+rVV10 can choose the wrong magnetic order, or give one to a crystal that really has none."], "caution": "Some of these results are doubtful; see the notes after them.", "values": {"formation_energy_eV_per_atom": -1.076, "energy_above_hull_meV_per_atom": 104, "cohesive_energy_eV_per_atom": 3.96, "band_gap_eV": 1.12, "gap_is_direct": false, "least_direct_gap_eV": 1.27, "density_g_per_cm3": 4.29, "volume_Å3_per_atom": 13.79, "magnetic_order": "antiferromagnetic", "kind_of_order_is_decided_in_this_method": true, "net_moment_μB_per_formula_unit": 0.0, "formation_energy_with_spin_orbit_eV_per_atom": -1.072, "band_gap_with_spin_orbit_eV": 1.01, "dimensions_of_bonding": 3, "is_polar": false, "nearest_neighbours_Å": {"S–O": 1.44, "Te–O": 2.22, "Ag–O": 2.49}, "neighbours": {"Ag": "6 O (2 at 2.49 and 4 at 2.51 Å) [AgO₆ octahedron, angles 67 to 113°]", "Te": "4 O at 2.22 Å [TeO₄ square, angles 77 to 103°]", "S": "4 O (1 at 1.44, 1 at 1.45 and 2 at 1.53 Å)", "O1": "1 S at 1.44 Å and 1 Ag at 2.49 Å (S–O–Ag 124°)", "O2": "1 S at 1.45 Å", "O3": "1 S at 1.53 Å, 1 Te at 2.22 Å (S–O–Te 119°) and 1 Ag at 2.51 Å"}, "lowest_mixture_of_other_formulas": [{"formula": "Ag2S2O7", "space_group": "P-1", "share_of_atoms": 0.458, "formation_energy_eV_per_atom": -1.12, "structure_is_from": "the Materials Project"}, {"formula": "TeSO5", "space_group": "P-1", "share_of_atoms": 0.389, "formation_energy_eV_per_atom": -1.263, "structure_is_from": "the Materials Project"}, {"formula": "Te2SO7", "space_group": "Pmn2_1", "share_of_atoms": 0.139, "formation_energy_eV_per_atom": -1.266, "structure_is_from": "the Materials Project"}, {"formula": "S", "share_of_atoms": 0.014}], "energy_above_that_mixture_meV_per_atom": 104}, "structure": {"cell": {"a": 8.464, "b": 5.215, "c": 7.632, "beta": 100.72}, "sites": [["Ag", "2a", 0, 0, 0], ["Te", "2c", 0, 0, 0.5], ["S", "4i", 0.3903, 0, 0.2511], ["O", "4i", 0.2988, 0, 0.0719], ["O", "4i", 0.3021, 0, 0.3973], ["O", "8j", -0.0022, 0.2659, 0.7261]], "relaxed_in": "r²SCAN+rVV10", "before_relaxation": {"source": "a calculated one from the Alexandria database", "space_group": "C2/m", "cell": {"a": 9.288, "b": 5.311, "c": 8.158, "beta": 105.61}, "sites": [["Ag", "2a", 0, 0, 0], ["Te", "2c", 0, 0, 0.5], ["S", "4i", 0.354, 0, 0.27], ["O", "4i", 0.2539, 0, 0.0982], ["O", "4i", 0.285, 0, 0.4103], ["O", "8j", 0.0412, 0.2697, 0.7144]]}}, "notes_on_the_results": {"notes": ["The crystal's relaxation moved far from the starting structure.", "The crystal's strongest bonds, judged by their lengths, formed layers before its relaxation, and now form a three-dimensional network. A bond that joins them, Ag–O, has shortened from 2.85 to 2.51 Å.", "Where a spin is spread over several atoms, as here, the gap in r²SCAN+rVV10 was typically about half of HSE06's in our tests."]}, "run_times": {"relaxation_and_ground_state": ["The learned potential PET-MAD, first guess at the structure, which DFT may not use (12 atoms): 19 s on 4 vCPUs (Intel Xeon).", "r²SCAN+rVV10 single point, 2 runs (12 atoms): 8 s (120 k-points, light settings) and 13 s (64 k-points, spin-polarised) on 4 vCPUs.", "r²SCAN+rVV10 single point, 15 runs (spin-polarised): from 7 s (12 atoms, 160 k-points, light settings) to 22 s (24 atoms, 96 k-points, light settings) on 16 vCPUs (AMD EPYC), summing to 3.0 min.", "r²SCAN+rVV10 relaxation, 2 runs (12 atoms, spin-polarised): 10 s (120 k-points, 2 steps) and 23 s (108 k-points, 13 steps) on 16 vCPUs (AMD EPYC).", "r²SCAN+rVV10 single point with band energies, 4 runs (24 atoms, spin-polarised): from 12 s (20 k-points, bands at 15 k-points) to 54 s (120 k-points, bands at 137 k-points) on 16 vCPUs (AMD EPYC), summing to 2.0 min.", "r²SCAN+rVV10+SOC single point with band energies, 2 runs (24 atoms, 20 k-points): 22 s (bands at 15 k-points) and 40 s (with a search for the band edges over many further k-points) on 16 vCPUs (AMD EPYC).", "Together these used 1.8 vCPU-hours."]}}